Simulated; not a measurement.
{"subject": "Diffusion of one Sb adatom on bare cubic TaN(100), distorted", "series": ["Adatoms on bare cubic TaN(100), distorted, in which the adatom changes", "Sb adatoms on bare faces of compounds and semiconductors, in which the substrate changes"], "substrate": "The cell has Ta₄₈N₄₈ and one adatom, in 12.41 × 12.41 Å at 90°, and is 20.4 Å high. The slab was cut from the bulk crystal, with 3 atomic layers. The lowest is held at the bulk's places. The best arrangements from annealing with the learned potential PET-MAD-S were at most 0.01 eV lower in DFT. Its lattice constants are r²SCAN+rVV10's. Real cubic TaN has vacancies. This perfect, thin slab distorts, which in r²SCAN+rVV10 lifts one top N in four and lowers the energy by about 0.17 eV for each top Ta. That pattern is this cell's, not a measured one, and another functional or an adsorbate can change it. The clean slab was relaxed in each semilocal method, also from one random shake, which found nothing lower by over 0.02 eV.", "method": {"rev-vdW-DF2": "Plane-wave PAW in the DFT code, with a cutoff of 510 eV (the middle of a smooth one), 3 × 3 k-points centred on Γ, Gaussian smearing of 0.15 eV extrapolated to zero, and a dipole correction. Sites and saddles were run without spin, unless a test of each found a lower magnetic state. Each site and saddle is converged to 0.03 eV/Å on DFT's own forces, and each saddle's DFT curvature along its path is negative or nearly zero, unless a doubt says otherwise. Forces had an SCF tolerance of 1e-6 eV an atom, which is looser than the default. Each energy had the default, and the program's search for lower electronic states. In a magnetic slab that search keeps the order of the slab's moments.", "r²SCAN+rVV10": "Converged in the same way in the same cell, with a cutoff of 510 eV. Its points began at rev-vdW-DF2's, and it had no search of its own for other sites or paths.", "RPBE": "Converged in the same way in the same cell, with a cutoff of 510 eV. Its points began at rev-vdW-DF2's, and it had no search of its own for other sites or paths.", "search": "The learned potential PET-MAD-S v1.6.0 and then PET-OMAD-S v1.0.0, corrected to this case's 112 rev-vdW-DF2 points, proposed the structures. From 21 unlike places it found 4 sites and traced 6 paths between sites. Exchange with the surface's atoms isn't covered. Every energy here is DFT's, but which sites a saddle joins, and the stability of each point in other directions, rest on that corrected potential.", "left_out": "The energies have no zero-point or thermal part, and no spin–orbit coupling. The cell is neutral, and the surface has no defects but those named."}, "known_errors": ["Against 87 measured barriers on flat faces, mostly of metals, r²SCAN+rVV10's median error is 26% (0.08 eV), more often too high than too low, which misses our mark of 20%. Between cases that share an adatom or a substrate and differ by over 0.1 eV, it has the right order in 169 of 186 pairs, with a mean error of 47% of the mean difference. The measurements have errors too, and those of different laboratories sometimes differ severalfold. Only 9 of them aren't on metals (Ge(001), Si(001), TiO2(110), graphene), and there the median error is 31% (0.09 eV), or 26% in PBEsol.", "Against 26 measured adsorption energies of metal atoms, nearly all on metals, r²SCAN+rVV10's median error is 26% (0.53 eV; always guessing the measured median gives 15%), and it binds too strongly in 21. That misses our mark of 10%.", "A harder search from other starts, begun on another potential, was made for 19 random cases of this sort (4 slower ones, on the less symmetric faces above all, had not ended, and may do worse). It changed 1 of 18 barriers by over 0.03 eV (+0.12 eV), and 3 more had a value in only one of the searches. Rearranged structures are only met by chance, and it met one over 0.1 eV below the usual search's lowest in 4 of those cases. In one its lowest site was 0.1 eV (3%) lower.", "Thicker or wider slabs of this sort weren't tried with an adatom."], "meanings": "An adsorption energy is from the clean slab and the free atom, and is negative where the atom binds. A barrier for hopping is the highest saddle on the lowest route that was found from the adatom's lowest site to a copy of it, less that site's energy. A structure counts as rearranged, and not as a site, if an atom of the slab has left its place, or if the adatom lies over 2 Å below where it would touch the slab from above (by covalent radii).", "doubts": ["Some of these results are doubtful; see the notes after them."], "energies_eV": {"barrier for hopping, in the easiest direction": {"rev-vdW-DF2": 0.395, "r²SCAN+rVV10": 0.34, "RPBE": 0.275}, "barrier for hopping, in any other direction": {"rev-vdW-DF2": 0.515, "r²SCAN+rVV10": 0.556, "RPBE": 0.425}, "adsorption energy": {"rev-vdW-DF2": -3.105, "r²SCAN+rVV10": -3.067, "RPBE": -2.323}}, "agreement_between_methods": ["The barrier for hopping spans 0.120 eV among these 3 methods, or 36% of their mean size.", "The adsorption energy spans 0.782 eV among these 3 methods, or 28% of their mean size.", "They agree on the sign of each energy that more than one of them gives."], "rates_per_second": {"about": "At 25, 100, 250 and 400 °C, for crossing one copy of that saddle from the site that its barrier counts from, by transition-state theory with no tunnelling or recrossing. Every method takes rev-vdW-DF2's prefactors, which treat the adatom alone, on a held slab, as a quantum harmonic oscillator. The prefactors haven't been checked against measurements, and an error of 0.1 eV in a barrier changes a rate 49-fold at 25 °C and 5.6-fold at 400 °C.", "hopping, in the easiest direction": {"prefactor": "1.3e12, 1.3e12, 1.3e12, 1.3e12 (from vibrations of 1.5, 1.6 and 4.0 THz at the site, and 1.9 and 4.0 THz across the saddle)", "rev-vdW-DF2": "2.7e5, 6.0e6, 2.0e8, 1.4e9", "r²SCAN+rVV10": "2.3e6, 3.3e7, 6.8e8, 3.7e9", "RPBE": "2.9e7, 2.5e8, 2.9e9, 1.1e10", "fastest_over_slowest": "1.1e2, 42, 14, 7.9"}, "hopping, in any other direction": {"prefactor": "1.4e12, 1.4e12, 1.4e12, 1.4e12 (from vibrations of 1.5, 1.6 and 4.0 THz at the site, and 1.8 and 3.9 THz across the saddle)", "rev-vdW-DF2": "2.7e3, 1.5e5, 1.5e7, 1.9e8", "r²SCAN+rVV10": "5.5e2, 4.3e4, 6.1e6, 9.5e7", "RPBE": "9.1e4, 2.5e6, 1.1e8, 9.1e8", "fastest_over_slowest": "1.6e2, 59, 18, 9.6"}}, "routes_in_rev-vdW-DF2": {"barrier for hopping, in the easiest direction": "On the corrected potential the route has 2 moves, of 3.1 and 3.1 Å, and advances by (0.0, -6.2) Å.", "barrier for hopping, in any other direction": "On the corrected potential the route has 6 moves, of 3.1, 3.0, 3.2, 3.1, 3.2 and 3.0 Å, and advances by (12.4, -6.2) Å."}, "sites_and_saddles_in_rev-vdW-DF2": {"lowest site": {"nearest_neighbours_A": "1 N at 2.27, 2 Ta at 3.06, 2 Ta at 3.23", "height_over_the_clean_slab's_outermost_atom_A": 1.75, "most_displaced_atom_of_the_slab": "N, by 0.22 Å", "adatom's_Bader_charge_e": -0.19, "adatom's_Hirshfeld_moment_muB": 0.0, "change_in_the_work_function_eV": 0.15, "atoms_around_the_adatom_A": "Sb 0.00 0.00 0.00; N -0.12 0.00 -2.27; Ta 1.59 -1.48 -2.16; Ta 1.59 1.48 -2.16; Ta -1.70 -1.65 -2.19; Ta -1.70 1.65 -2.19; N 3.17 0.00 -1.85; N -3.16 0.00 -1.97; N -0.05 3.12 -2.12; N -0.05 -3.12 -2.12"}, "saddle of the hop in the easiest direction": {"energy_over_the_lowest_site_eV": 0.395, "nearest_neighbours_A": "2 Ta at 2.89", "height_over_the_clean_slab's_outermost_atom_A": 2.09, "most_displaced_atom_of_the_slab": "N, by 0.17 Å", "adatom's_Bader_charge_e": -0.41, "adatom's_Hirshfeld_moment_muB": 0.0, "change_in_the_work_function_eV": 0.49, "adatom's_rough_share_of_the_motion_along_the_path": 0.9, "atoms_around_the_adatom_A": "Sb 0.00 0.00 0.00; Ta -1.57 -0.04 -2.43; Ta 1.57 0.03 -2.43; N -0.01 1.64 -2.55; N 0.01 -1.65 -2.55; N -3.06 1.56 -2.20; N 3.06 -1.57 -2.21; N 3.14 1.54 -2.19; N -3.14 -1.54 -2.18"}, "saddle of the hop in another direction": {"energy_over_the_lowest_site_eV": 0.515, "nearest_neighbours_A": "1 Ta at 2.91, 1 Ta at 2.92", "height_over_the_clean_slab's_outermost_atom_A": 2.1, "most_displaced_atom_of_the_slab": "N, by 0.24 Å", "adatom's_Bader_charge_e": -0.39, "adatom's_Hirshfeld_moment_muB": 0.0, "change_in_the_work_function_eV": 0.49, "adatom's_rough_share_of_the_motion_along_the_path": 0.92, "atoms_around_the_adatom_A": "Sb 0.00 0.00 0.00; Ta 0.09 -1.58 -2.45; Ta 0.10 1.59 -2.45; N 1.67 0.01 -2.44; N -1.58 0.01 -2.58; N 1.60 -3.11 -2.13; N 1.60 3.12 -2.13"}, "other site 1": {"energy_over_the_lowest_site_eV": 0.164, "nearest_neighbours_A": "1 N at 2.35, 2 Ta at 3.13, 2 Ta at 3.21", "height_over_the_clean_slab's_outermost_atom_A": 1.89, "most_displaced_atom_of_the_slab": "N, by 0.34 Å", "adatom's_Bader_charge_e": -0.25, "adatom's_Hirshfeld_moment_muB": 0.0, "change_in_the_work_function_eV": 0.22, "atoms_around_the_adatom_A": "Sb 0.00 0.00 0.00; N 0.08 0.00 -2.35; Ta -1.47 1.53 -2.30; Ta -1.47 -1.53 -2.30; Ta 1.49 1.65 -2.31; Ta 1.49 -1.65 -2.31; N -0.04 3.15 -1.98; N -0.04 -3.15 -1.98; N -3.10 0.00 -2.22; N 3.12 0.00 -2.25"}, "other site 2": {"energy_over_the_lowest_site_eV": 0.173, "nearest_neighbours_A": "1 N at 2.35, 2 Ta at 3.12, 2 Ta at 3.23", "height_over_the_clean_slab's_outermost_atom_A": 1.89, "most_displaced_atom_of_the_slab": "N, by 0.46 Å", "adatom's_Bader_charge_e": -0.26, "adatom's_Hirshfeld_moment_muB": 0.0, "change_in_the_work_function_eV": 0.25, "atoms_around_the_adatom_A": "Sb 0.00 0.00 0.00; N -0.12 0.00 -2.35; Ta 1.44 1.51 -2.31; Ta 1.44 -1.51 -2.31; Ta -1.54 1.63 -2.32; Ta -1.54 -1.63 -2.32; N 0.00 -3.14 -2.01; N 0.00 3.14 -2.01; N 3.09 0.00 -2.25; N -3.18 0.00 -2.26"}}, "clean_surface": {"work_function_eV": {"rev-vdW-DF2": 3.69, "r²SCAN+rVV10": 3.33, "RPBE": 3.24}, "top_layer's_d_band_centre_from_the_Fermi_level_eV": {"rev-vdW-DF2": {"Ta": 0.46}}, "largest_Hirshfeld_moment_of_an_atom_muB": {"rev-vdW-DF2": 0.0, "r²SCAN+rVV10": 0.34, "RPBE": 0.0}}, "free_atom": {"moment_muB": {"rev-vdW-DF2": 3.0, "r²SCAN+rVV10": 3.0, "RPBE": 3.0}}, "notes_on_the_results": {"doubts": ["rev-vdW-DF2 converged on a lower saddle than the one given, which the search's last paths don't include, so it may have missed a lower route.", "At the saddle of the hop in the easiest direction the curvature along the estimated path is +0.18 eV/Å² in RPBE, so it may be a shallow dip beside a slightly higher saddle.", "For the saddle of the hop in another direction, the program warned in r²SCAN+rVV10 that it couldn't confirm the electronic state as the lowest.", "The clean slab is magnetic in r²SCAN+rVV10 (up to 0.34 μB on an atom), but not in rev-vdW-DF2 and RPBE. That magnetism may be an error of the functional, which its values then carry."]}, "run_times": ["r²SCAN+rVV10 relaxation of a clean slab (96 atoms): 7,028 s on 16 vCPUs (AMD EPYC).", "rev-vdW-DF2 relaxation of a clean slab, 2 runs (96 atoms): 578 to 790 s each on 16 vCPUs (AMD EPYC).", "search for sites and paths on the learned potential PET-MAD-S v1.6.0 (97 atoms): 1,379 s on 8 vCPUs (AMD EPYC).", "rev-vdW-DF2 single points that steer the search in the DFT code, 11 runs (97 atoms): 177 to 498 s each on 16 vCPUs (AMD EPYC, AMD EPYC 9755, Intel Xeon).", "search for sites and paths on the learned potential PET-OMAD-S v1.0.0, corrected to the DFT points so far, 2 runs (97 atoms): 498 to 635 s each on 16 vCPUs (AMD EPYC).", "rev-vdW-DF2 points that settle a minimum, and its search for lower states, in the DFT code, 4 runs (97 atoms): 1,272 to 2,815 s each on 16 vCPUs (AMD EPYC, Intel Xeon).", "rev-vdW-DF2 points that settle a saddle, and its search for lower states, in the DFT code, 6 runs (97 atoms): 1,288 to 4,296 s each on 16 vCPUs (AMD EPYC, Intel Xeon).", "search for sites and paths on the learned potential PET-OMAD-S v1.0.0, corrected to the DFT points so far, 3 runs (97 atoms): 149 to 319 s each on 8 vCPUs (AMD EPYC).", "convergence of a site or saddle in the DFT code, with no result as it ran out of memory, 2 runs: 1,241 to 2,022 s each on 16 vCPUs (AMD EPYC, Intel Xeon).", "rev-vdW-DF2 points that settle a saddle, and its search for lower states, in the DFT code (97 atoms): 1,391 s on 32 vCPUs (AMD EPYC).", "rev-vdW-DF2 single point of a clean slab, with the search for lower states, in the DFT code (96 atoms): 542 s on 16 vCPUs (AMD EPYC).", "rev-vdW-DF2 states of a free atom in the DFT code (1 atoms): 109 s on 8 vCPUs (Intel Xeon).", "rev-vdW-DF2 single points for the adatom's vibrations in the DFT code, 3 runs (97 atoms): 532 to 763 s each on 16 vCPUs (AMD EPYC 9755, Intel Xeon 6975P-C).", "r²SCAN+rVV10 single point of a clean slab, with the search for lower states, in the DFT code (96 atoms): 1,114 s on 32 vCPUs (AMD EPYC).", "r²SCAN+rVV10 states of a free atom in the DFT code (1 atoms): 122 s on 8 vCPUs (AMD EPYC).", "r²SCAN+rVV10 points that settle a saddle, and its search for lower states, in the DFT code, 3 runs (97 atoms): 3,804 to 7,332 s each on 32 vCPUs (AMD EPYC).", "r²SCAN+rVV10 points that settle a minimum, and its search for lower states, in the DFT code, 3 runs (97 atoms): 1,566 to 2,077 s each on 32 vCPUs (AMD EPYC).", "RPBE relaxation of a clean slab, 2 runs (96 atoms): 728 to 980 s each on 16 vCPUs (AMD EPYC).", "RPBE single point of a clean slab, with the search for lower states, in the DFT code (96 atoms): 894 s on 16 vCPUs (AMD EPYC).", "RPBE states of a free atom in the DFT code (1 atoms): 24 s on 8 vCPUs (Intel Xeon).", "RPBE points that settle a saddle, and its search for lower states, in the DFT code, 3 runs (97 atoms): 5,467 to 9,365 s each on 16 vCPUs (AMD EPYC).", "RPBE points that settle a minimum, and its search for lower states, in the DFT code, 2 runs (97 atoms): 1,817 to 2,912 s each on 16 vCPUs (Intel Xeon).", "RPBE points that settle a minimum, and its search for lower states, in the DFT code (97 atoms): 1,824 s on 32 vCPUs (AMD EPYC)."]}